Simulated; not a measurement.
{"formula": "C11H14N2O4", "space_group": "P2_1", "property": "electric field gradients and quadrupole couplings", "method": {"name": "r²SCAN+rVV10", "program": "dft", "known_error": "In our tests on 74 crystals, 83 quadrupole couplings of various elements lay typically 10% from the measured ones, and within 25% four times in five, though small ones can be far off."}, "notes": ["The gradients are for atoms at rest. Vzz is the tensor's principal value of largest size. A coupling is the size of eQVzz/h, for the isotope's tabulated quadrupole moment Q (Stone, IAEA, INDC(NDS)-0833, 2021). A site's number counts its element's sites in the structure's order.", "Our tests had no ²H, and no ¹⁴N in a molecule. Where water or a CH₃, NH₃ or NH₄ group turns, a measured coupling is an average, and can be far smaller.", "The remaining notes are on the crystal's structure and ground state.", "In a crystal of molecules, the gap in r²SCAN+rVV10 was typically 35 to 45% narrower than by G₀W₀ in our tests."], "caution": "Some of these results are doubtful; see the notes after them.", "values": {"sites": {"C1": {"Vzz_1e21_V_per_m2": 1.81, "asymmetry": 0.88}, "C2": {"Vzz_1e21_V_per_m2": 3.21, "asymmetry": 0.19}, "C3": {"Vzz_1e21_V_per_m2": 2.9, "asymmetry": 0.04}, "C4": {"Vzz_1e21_V_per_m2": 2.08, "asymmetry": 0.29}, "C5": {"Vzz_1e21_V_per_m2": 3.39, "asymmetry": 0.75}, "C6": {"Vzz_1e21_V_per_m2": 1.02, "asymmetry": 0.31}, "C7": {"Vzz_1e21_V_per_m2": 3.25, "asymmetry": 0.13}, "C8": {"Vzz_1e21_V_per_m2": 3.49, "asymmetry": 0.83}, "C9": {"Vzz_1e21_V_per_m2": 3.62, "asymmetry": 0.21}, "C10": {"Vzz_1e21_V_per_m2": 2.85, "asymmetry": 0.04}, "C11": {"Vzz_1e21_V_per_m2": 0.69, "asymmetry": 0.13}, "H1": {"Vzz_1e21_V_per_m2": 2.74, "asymmetry": 0.07, "isotope": "2H", "quadrupole_coupling_size_MHz": 0.189, "highest_NQR_line_MHz": 0.145}, "H2": {"Vzz_1e21_V_per_m2": 3.01, "asymmetry": 0.22, "isotope": "2H", "quadrupole_coupling_size_MHz": 0.208, "highest_NQR_line_MHz": 0.167}, "H3": {"Vzz_1e21_V_per_m2": 2.84, "asymmetry": 0.03, "isotope": "2H", "quadrupole_coupling_size_MHz": 0.197, "highest_NQR_line_MHz": 0.149}, "H4": {"Vzz_1e21_V_per_m2": 2.78, "asymmetry": 0.02, "isotope": "2H", "quadrupole_coupling_size_MHz": 0.192, "highest_NQR_line_MHz": 0.145}, "H5": {"Vzz_1e21_V_per_m2": 2.83, "asymmetry": 0.06, "isotope": "2H", "quadrupole_coupling_size_MHz": 0.196, "highest_NQR_line_MHz": 0.15}, "H6": {"Vzz_1e21_V_per_m2": 2.85, "asymmetry": 0.04, "isotope": "2H", "quadrupole_coupling_size_MHz": 0.197, "highest_NQR_line_MHz": 0.149}, "H7": {"Vzz_1e21_V_per_m2": 2.89, "asymmetry": 0.08, "isotope": "2H", "quadrupole_coupling_size_MHz": 0.199, "highest_NQR_line_MHz": 0.154}, "H8": {"Vzz_1e21_V_per_m2": 3.53, "asymmetry": 0.11, "isotope": "2H", "quadrupole_coupling_size_MHz": 0.244, "highest_NQR_line_MHz": 0.19}, "H9": {"Vzz_1e21_V_per_m2": 2.77, "asymmetry": 0.03, "isotope": "2H", "quadrupole_coupling_size_MHz": 0.191, "highest_NQR_line_MHz": 0.145}, "H10": {"Vzz_1e21_V_per_m2": 2.73, "asymmetry": 0.03, "isotope": "2H", "quadrupole_coupling_size_MHz": 0.189, "highest_NQR_line_MHz": 0.143}, "H11": {"Vzz_1e21_V_per_m2": 2.92, "asymmetry": 0.08, "isotope": "2H", "quadrupole_coupling_size_MHz": 0.202, "highest_NQR_line_MHz": 0.155}, "H12": {"Vzz_1e21_V_per_m2": 2.82, "asymmetry": 0.03, "isotope": "2H", "quadrupole_coupling_size_MHz": 0.195, "highest_NQR_line_MHz": 0.148}, "H13": {"Vzz_1e21_V_per_m2": 3.31, "asymmetry": 0.11, "isotope": "2H", "quadrupole_coupling_size_MHz": 0.229, "highest_NQR_line_MHz": 0.178}, "H14": {"Vzz_1e21_V_per_m2": 2.88, "asymmetry": 0.07, "isotope": "2H", "quadrupole_coupling_size_MHz": 0.199, "highest_NQR_line_MHz": 0.153}, "O1": {"Vzz_1e21_V_per_m2": -14.8, "asymmetry": 0.15, "isotope": "17O", "quadrupole_coupling_size_MHz": 9.15, "highest_NQR_line_MHz": 2.73}, "O2": {"Vzz_1e21_V_per_m2": -14.8, "asymmetry": 0.25, "isotope": "17O", "quadrupole_coupling_size_MHz": 9.13, "highest_NQR_line_MHz": 2.71}, "O3": {"Vzz_1e21_V_per_m2": -12.3, "asymmetry": 0.85, "isotope": "17O", "quadrupole_coupling_size_MHz": 7.64, "highest_NQR_line_MHz": 2.07}, "O4": {"Vzz_1e21_V_per_m2": 13.0, "asymmetry": 0.28, "isotope": "17O", "quadrupole_coupling_size_MHz": 8.07, "highest_NQR_line_MHz": 2.38}, "N1": {"Vzz_1e21_V_per_m2": -8.3, "asymmetry": 0.65, "Vzz_axis": "at 87° to the line to its nearest atom, an H", "isotope": "14N", "quadrupole_coupling_size_MHz": 4.1, "highest_NQR_line_MHz": 3.75}, "N2": {"Vzz_1e21_V_per_m2": -11.5, "asymmetry": 0.2, "Vzz_axis": "at 45° to its shortest bond (to C)", "isotope": "14N", "quadrupole_coupling_size_MHz": 5.7, "highest_NQR_line_MHz": 4.57}}}, "structure": {"cell": {"a": 6.733, "b": 11.847, "c": 6.759, "beta": 101.66}, "sites": [["C", "2a", 0.0348, 0, 0.2945], ["C", "2a", 0.0508, 0.3922, 0.7419], ["C", "2a", 0.0719, 0.7981, 0.2661], ["C", "2a", 0.0939, 0.8903, 0.785], ["C", "2a", 0.1051, 0.5969, 0.7265], ["C", "2a", 0.1192, 0.4307, 0.2594], ["C", "2a", 0.2452, 0.0103, 0.3459], ["C", "2a", 0.2585, 0.9759, 0.8412], ["C", "2a", 0.2835, 0.8085, 0.3121], ["C", "2a", 0.3673, 0.9154, 0.3546], ["C", "2a", 0.4146, 0.7067, 0.3121], ["H", "2a", 0.004, 0.7154, 0.2338], ["H", "2a", 0.1225, 0.2128, 0.2377], ["H", "2a", 0.1278, 0.5118, 0.3362], ["H", "2a", 0.1765, 0.443, 0.121], ["H", "2a", 0.2193, 0.3708, 0.3531], ["H", "2a", 0.2145, 0.3848, 0.7823], ["H", "2a", 0.3162, 0.0918, 0.3795], ["H", "2a", 0.3428, 0.1841, 0.0188], ["H", "2a", 0.3786, 0.6627, 0.167], ["H", "2a", 0.3897, 0.6464, 0.4271], ["H", "2a", 0.468, 0.8594, 0.8743], ["H", "2a", 0.4248, 0.2286, 0.6591], ["H", "2a", 0.4783, 0.6891, 0.8025], ["H", "2a", 0.4697, 0.4264, 0.6097], ["O", "2a", 0.2156, 0.0759, 0.8508], ["O", "2a", 0.2865, 0.585, 0.7261], ["O", "2a", 0.3985, 0.2311, 0.1362], ["O", "2a", 0.4488, 0.9424, 0.8829], ["N", "2a", 0.0252, 0.7024, 0.7485], ["N", "2a", 0.1582, 0.7884, 0.7828]], "relaxed_in": "r²SCAN+rVV10", "starting_structure": "a measured one from the Crystallography Open Database"}, "ground_state": {"method": "r²SCAN+rVV10", "program": "dft", "energy_above_hull_meV_per_atom": 181, "magnetic_order": "none"}, "notes_on_the_results": {"notes": ["By Löwdin's projections, N1's p orbital along the axis of Vzz holds 1.58 electrons, and the two across it 1.18 each on average; N2's p orbital along the axis of Vzz holds 1.58 electrons, and the two across it 1.08 each on average. These counts move charge from anions to cations, so they compare only between sites with like neighbours, and to about 0.03 electron. In our tests such counts followed large changes of a gradient, but not always those of about 10%.", "Where the asymmetry is near 1, Vzz's sign and axis say little.", "The remaining notes are on the crystal's structure and ground state.", "Its volume ends 6% smaller than in the measured structure from which it began. The calculation leaves out thermal and zero-point expansion."]}, "run_times": {"this_property": ["r²SCAN+rVV10 single point with electric field gradients (62 atoms, 84 k-points): 46 s on 16 vCPUs (Intel Xeon).", "r²SCAN+rVV10 single point (62 atoms, 84 k-points): 69 s on 16 vCPUs (Intel Xeon).", "Together these used 31 vCPU-minutes."]}}